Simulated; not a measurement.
{"formula": "TaAs", "space_group": "I4_1md", "property": "Bader charges", "method": {"name": "r²SCAN, with Bader's analysis of the density", "program": "our DFT code", "known_error": "In our tests on over 100 crystals, our DFT code's and VASP's mean charges of an element differed by 0.01 e in the median, and by about 0.3 e at most, in perchlorates, where our DFT code's match a calculation with all the electrons."}, "notes": ["A Bader charge is not an oxidation state: in a salt it's usually smaller, and in an alloy it also counts how the atoms share the space.", "Our own script averages the atoms' charges, and gives any maximum of the density on a bond between two like atoms of a non-metal or metalloid to those atoms.", "Electrons between the atoms, as in an electride, count as an atom's unless the density has a maximum there.", "The values leave out spin–orbit coupling."], "caution": "The crystal's structure or ground state is in some doubt; see the notes after the results.", "values": {"mean_charges_e": {"Ta": 1.21, "As": -1.21}, "mean_basin_volumes_Å3": {"Ta": 15.1, "As": 19.6}}, "structure": {"cell": {"a": 3.442, "c": 11.713}, "sites": [["Ta", "4a", 0, 0, 0], ["As", "4a", 0, 0, 0.4174]], "relaxed_in": "r²SCAN", "starting_structure": "a calculated one from the Materials Project"}, "ground_state": {"method": "r²SCAN", "program": "our DFT code", "energy_above_hull_meV_per_atom": 0, "magnetic_order": "none"}, "notes_on_the_results": {"notes": ["The remaining notes are on the crystal's structure and ground state.", "Only estimates put some other structures of this formula higher, so one may still be lower. They rest partly on a stored DFT result in VASP's r²SCAN, shifted by a fit to the scale of our DFT code's r²SCAN, and partly on a structure that a learned potential relaxed, and DFT didn't.", "The ground state's bands, in r²SCAN, touch or overlap only slightly, and that functional can close a real gap."]}, "run_times": {"this_property": ["Our DFT code, r²SCAN single point with Bader charges (4 atoms, 3,087 k-points): 15 s on 4 vCPUs (AMD EPYC)."]}}